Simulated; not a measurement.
{"formula": "Ba3Sr2", "space_group": "P2_1/m", "property": "a calculation that gave no result", "of": {"calculation": "a calculation of field gradients", "settings": {"element": "Ba", "spin_orbit": false}}, "method": {"name": "a calculation of field gradients, for the crystal as relaxed in r²SCAN", "program": "dft"}, "caution": "The crystal's structure or ground state is in some doubt; see the notes after the results.", "structure": {"cell": {"a": 10.887, "b": 4.326, "c": 14.39, "beta": 110.93}, "sites": [["Ba", "2e", 0.0253, 0.25, 0.2603], ["Ba", "2e", 0.196, 0.25, 0.0352], ["Ba", "2e", 0.5778, 0.25, 0.6615], ["Sr", "2e", 0.605, 0.25, 0.1418], ["Sr", "2e", 0.8078, 0.25, 0.4572]], "relaxed_in": "r²SCAN", "starting_structure": "a calculated one from the Alexandria database"}, "ground_state": {"method": "r²SCAN", "program": "dft", "energy_above_hull_meV_per_atom": 29, "magnetic_order": "antiferromagnetic"}, "notes_on_the_results": {"notes": ["The electrons settled in another state when they were calculated again.", "The remaining notes are on the crystal's structure and ground state.", "Another structure of this formula, one from Alexandria in space group R-3m, lies 21 meV per atom below the crystal.", "DFT often gives a metal weak moments that the real one lacks, so this one's may not be real."]}, "run_times": {"this_calculation": ["r²SCAN single point with electric field gradients, 2 runs (20 atoms, 180 k-points, spin-polarised): 11 to 20 min each on 32 vCPUs.", "r²SCAN single point with electric field gradients, with its SCF unconverged (20 atoms, 180 k-points, spin-polarised): 9.8 min on 16 vCPUs (AMD EPYC).", "Together these used 19 vCPU-hours."]}}